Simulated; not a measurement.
{"formula": "MoB2", "space_group": "R-3m", "property": "surface energy and work function", "of": {"face": "(0 0 0 1)", "terminations": ["2 B, with Mo at 1.57 Å beneath it as cut", "Mo, with B at 1.59 Å beneath it as cut"]}, "method": {"name": "r²SCAN on a slab", "program": "dft", "known_error": "In our r²SCAN tests, work functions were 0.2 eV too low on average and up to 0.7 (37 faces of 16 crystals), and five elements' mean surface energies within 21% of measurement; compounds' are untested."}, "notes": ["The surface stress is rough: in our test on one face of a metal, it went from 0.8 to 1.9 N/m with the mesh and the thickness.", "The cut breaks 76.3 Mo–B (2.33 to 2.36 Å) and 12.7 Mo–Mo (3.15 Å) bonds per nm², for the two new faces together.", "The slab's two sides differ, so its energy and stress are their means, and any pair of numbers is in the order of the terminations.", "The slab is bare and stoichiometric. A learned potential (PET-OMat) chose its cut and starting positions, from which r²SCAN relaxed it, with its middle held. A reconstruction may have been missed, and no other thickness was tried."], "structure": {"cell": {"a": 3.014, "c": 20.861}, "sites": [["Mo", "6c", 0, 0, 0.0755], ["B", "6c", 0, 0, 0.1816], ["B", "6c", 0, 0, 0.3322]], "relaxed_in": "r²SCAN", "starting_structure": "a calculated one from the Materials Project", "slab": {"atoms": 12, "thickness_A": 13.9, "surface_cell": {"a": 3.01, "b": 3.01, "gamma": 120.0}}}, "values": {"mean_surface_energy_J_per_m2": 3.36, "work_function_eV": [6.41, 4.35], "mean_tensile_surface_stress_averaged_over_directions_N_per_m": 7.1, "outer_atoms_move_out_from_slab_middle_A": [{"B": -0.01}, {"Mo": -0.07}]}, "ground_state": {"method": "r²SCAN", "program": "dft", "energy_above_hull_meV_per_atom": 0, "magnetic_order": "none"}, "run_times": {"this_property": ["The learned potential PET-OMat, first guess at the structure, which DFT may not use (6 atoms): 13 s on 4 vCPUs (AMD EPYC).", "The learned potential PET-OMat, screening and relaxations of candidate slabs, 3 runs (at most 112 atoms): from 30 s (1 face) to 4.5 min (12 faces) on 16 vCPUs (AMD EPYC), summing to 5.6 min.", "r²SCAN relaxation in a fixed cell, 3 runs (cell with vacuum): from 12 s (12 atoms, 144 k-points, 4 steps) to 59 s (30 atoms, 72 k-points, 5 steps) on 16 vCPUs, summing to 1.9 min.", "r²SCAN single point, 2 runs (30 atoms, cell with vacuum): 27 s (126 k-points) and 41 s (144 k-points) on 16 vCPUs (Intel Xeon).", "r²SCAN single point, 4 runs: from 12 s (12 atoms, 324 k-points, cell with vacuum) to 56 s (6 atoms, 3,528 k-points) on 4 vCPUs, summing to 2.2 min.", "Together these used 2.5 vCPU-hours.", "These runs were for 3 cuts of its faces together."]}}